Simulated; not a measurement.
{"formula": "CoNiZn6", "space_group": "I4/mmm", "property": "relaxed structure and formation energy", "method": {"name": "r²SCAN", "program": "dft", "known_error": "On magnetic metals in our tests, it missed measured formation enthalpies by 0.08 eV per atom and volumes by 2% on average. Its competing phases and elements may have used any of our builds. Put on one zero, their energies agreed within 0.13 meV per atom in nine of ten, but about one magnetic run in fifty ended in another state."}, "notes": ["A learned potential took the relaxation's first steps, and DFT finished it. No distortion of lower symmetry was looked for, except any that an order of spins or orbitals brings, so the crystal may be unstable against one.", "The hull is built from a list of measured and predicted phases of these elements, in the same method. Most of those were relaxed by a learned potential and then loosely by DFT, which in a few left the potential's cell as it was.", "In our tests the cohesive energies of 22 transition metals missed by 0.4 eV per atom on average, and a compound carries its elements' errors in proportion.", "The states at the Fermi level are averaged over about 0.1 eV.", "A label such as Zn1 counts that element's sites, in the structure's order.", "The formation energy is relative to ferromagnetic fcc Co (lower in r²SCAN than its usual form), ferromagnetic fcc Ni and hcp Zn.", "Our list of phases has no other structure of this formula, so none was compared.", "r²SCAN puts the magnetic metals Cr, Fe and Co too low in energy beside many of their compounds, so one that has been made can seem unstable, most of all where that element is among its competing phases. In our tests, the formation energies of CoSb, Co₂P, Zr₂Co, HfCo₂, FeGe, FeSi and Cr₃Si lay about 0.1 to 0.2 eV per atom above measured ones, but those of Pt's alloys with Cr or Fe (CrPt₃, FePt, FePt₃ and Fe₃Pt) lay about as far below.", "r²SCAN can give a metal moments that are too large, or that the real one lacks, and can choose the wrong order."], "caution": "Some of these results are doubtful; see the notes after them.", "values": {"formation_energy_eV_per_atom": -0.063, "energy_above_hull_meV_per_atom": 82, "cohesive_energy_eV_per_atom": 2.34, "band_gap_eV": 0.0, "states_at_fermi_level_per_eV_per_atom": 0.29, "unenhanced_sommerfeld_coefficient_mJ_per_K2_per_mol_of_atoms": 0.68, "density_g_per_cm3": 8.21, "volume_Å3_per_atom": 12.88, "magnetic_order": "antiferromagnetic", "kind_of_order_is_decided_in_this_method": true, "net_moment_μB_per_formula_unit": 0.0, "dimensions_of_bonding": 3, "is_polar": false, "nearest_neighbours_Å": {"Co–Zn": 2.49, "Ni–Zn": 2.49, "Zn–Zn": 2.62}, "neighbours": {"Co": "10 Zn (8 at 2.49 and 2 at 2.90 Å)", "Ni": "10 Zn (8 at 2.49 and 2 at 2.88 Å)", "Zn1": "12 Zn (4 at 2.62, 4 at 2.64 and 4 at 2.99 Å), 1 Ni at 2.88 Å and 1 Co at 2.90 Å", "Zn2": "2 Co at 2.49 Å, 2 Ni at 2.49 Å and 9 Zn (2 at 2.62, 3 at 2.64 and 4 at 2.99 Å)"}, "shortest_distances_of_other_pairs_Å": {"Co–Ni": 2.99}, "lowest_mixture_of_other_formulas": [{"formula": "Ni2Zn11", "space_group": "I-43m", "share_of_atoms": 0.441, "formation_energy_eV_per_atom": -0.168, "structure_is_from": "the Materials Project"}, {"formula": "Co2Zn3", "space_group": "P4_132", "share_of_atoms": 0.312, "formation_energy_eV_per_atom": -0.069, "structure_is_from": "our own calculations"}, {"formula": "Ni16Zn53", "space_group": "Cmce", "share_of_atoms": 0.246, "formation_energy_eV_per_atom": -0.201, "structure_is_from": "the Materials Project"}], "energy_above_that_mixture_meV_per_atom": 82}, "structure": {"cell": {"a": 4.225, "c": 11.549}, "sites": [["Co", "2a", 0, 0, 0], ["Ni", "2b", 0, 0, 0.5], ["Zn", "4e", 0, 0, 0.2511], ["Zn", "8g", 0, 0.5, 0.1145]], "relaxed_in": "r²SCAN", "before_relaxation": {"source": "a calculated one from the Alexandria database", "space_group": "Fmmm", "cell": {"a": 5.441, "b": 7.228, "c": 10.809}, "sites": [["Co", "4a", 0, 0, 0], ["Ni", "4b", 0, 0, 0.5], ["Zn", "8i", 0, 0, 0.2467], ["Zn", "16j", 0.25, 0.25, 0.1157]]}}, "notes_on_the_results": {"notes": ["The crystal's relaxation moved far from the starting structure.", "The crystal's relaxation began in space group Fmmm with 8 atoms in the primitive cell, and ended within 0.03 Å of the higher symmetry of space group I4/mmm.", "Its electrons could fill whole bands, but these overlap the next by at least 1.78 eV."]}, "run_times": {"relaxation_and_ground_state": ["The learned potential PET-OMat, first guess at the structure, which DFT may not use (8 atoms): 10 s on 4 vCPUs (AMD EPYC).", "r²SCAN single point, 7 runs: from 7 s (8 atoms, 288 k-points, light settings) to 32 s (8 atoms, 360 k-points, spin-polarised, light settings) on 4 vCPUs (Intel Xeon), summing to 2.5 min.", "r²SCAN single point, 6 runs (spin-polarised): from 8 s (16 atoms, 160 k-points, light settings) to 3.2 min (16 atoms, 432 k-points) on 16 vCPUs (Intel Xeon), summing to 4.6 min.", "r²SCAN relaxation, 4 runs (spin-polarised): from 19 s (8 atoms, 400 k-points, 7 steps) to 31 s (8 atoms, 384 k-points, 15 steps) on 16 vCPUs (Intel Xeon), summing to 98 s.", "r²SCAN single point with band energies (16 atoms, 432 k-points, bands at 207 k-points, spin-polarised): 3.0 min on 16 vCPUs (Intel Xeon).", "Together these used 2.6 vCPU-hours."]}}